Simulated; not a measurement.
{"subject": "A step of wet etching: the Ge–Si bond of GeH₂(SiH₃)–SiH₃, attacked in water by water, helped by HF, with 3 further water molecules", "context": "The cluster is a free molecule that stands for one site of SiGe, with no lattice to hold it. The etchant is met in dilute HF. Clusters and etchants are crossed systematically, so this needn't be a workable etch, and one step's rate isn't a film's etch rate.", "cluster_smiles": "[SiH3][GeH2:1][SiH3:2]", "etchant_smiles": "[OH2:3].F", "numbered_atoms": "1 is the centre, 2 leaves it, and 3 or an atom like it attacks. Protons on N, O, S and halogens are free to move, so the names are of the starting forms.", "total_charge": 0, "method": {"search": "A learned potential (OrbMol-v2), with a correction for the solvent that we fitted to DFT, searched at random for the complexes, intermediates and saddles, with protons passing directly or by way of the other molecules. It kept only paths on which the named etchant breaks the named bond, though a water may bind the centre too, and which leave the cluster's other bonds whole. So an attack by another of the molecules, on another bond or on a capping group may be faster. Most of that search ran on a quicker network that we taught to copy the potential, which then refined the lowest. All structures are closed shells, so no path by way of radicals, or of the solid's own electrons and holes, was searched.", "structures_and_vibrations": "B3LYP-D4 in PySCF, in a C-PCM continuum of water with SMD's radii (but at least 2 Å for metals), then converged the lowest candidates, followed each saddle downhill to both its ends by relaxations in short steps, and gave the vibrations, by differences of its forces. Its basis is def2-SVP on H to F, and def2-TZVP on heavier atoms without the main groups' f functions, with diffuse functions on N, chalcogens and halogens. Every structure, vibration and energy here is from DFT or beyond. ", "energies": "Final energies are single points by PySCF, in the def2-TZVPD basis with density fitting, in SMD's continuum of water at 25 °C, with SMD18's radii for Br and I and at least 2 Å for each metal. Elements past Kr have def2's scalar-relativistic core potentials, and there is no other relativity, no spin–orbit coupling and no counterpoise correction. The second continuum is C-PCM, with 1.2 times the van der Waals radii (1.32 Å for H, and at least 2.4 Å for metals) and no surface tensions. The values in a vacuum are on the same structures. There most ions with two or more negative charges don't bind their last electrons, which only the basis holds in. CCSD(T) is a composite estimate of its basis limit in a vacuum, with ωB97M-V's solvation energy added: Hartree–Fock in quadruple zeta, MP2's correlation extrapolated from triple and quadruple zeta (both by PySCF), and Psi4's DLPNO-CCSD(T) less its local MP2 in triple zeta, with its normal cut-offs, but for a tight one on pairs and looser ones on triples. The bases are jun-cc-pV(n+d)Z for H, B to F and Al to Cl, cc-pwCVnZ for the d block, and aug-cc-pwCVnZ less its highest diffuse shell for the heavier p block, with core potentials from Cu on. The d block's outer cores and the heavier p block's d shells are correlated, and other cores are frozen. On 14 small reactions of ours, the local approximation was 0.014 eV (0.6% of their mean size) from canonical CCSD(T) on average, and at most 0.04 eV (3%), and bound every complex a little too weakly.", "charges_and_bond_orders": "Charges, Wiberg's bond orders (both in intrinsic atomic orbitals) and frontier levels are ωB97M-V's in SMD. Atoms are numbered by their lines in that point's own structure, and angles are in degrees.", "free_energies": "A free energy adds to each method's energy the zero-point and thermal terms of a rigid rotor and harmonic oscillator, with Grimme's free-rotor entropy for soft modes, at 1 mol/L. Each state is the lowest arrangement that was found for it, with no symmetry number or entropy of conformers, so values are for one bond. Changes of conformer and of hydrogen bonds, the moves of protons away from an intermediate's centre or within the reactants' and products' complexes, and a metal's uptake of water are all taken to be fast.", "barriers_and_rates": "The barrier is the largest rise in free energy along the path, from the separate reactants, their complex, or any intermediate that is reached before that rise's top. B3LYP-D4, with estimated thermal terms, judges which minima off the path are so reached. But where such a minimum seemed deep enough to raise the barrier, and its way in lay within about 30 kJ/mol of that top, ωB97M-V at 25 °C settles it for all methods. Every method's barrier is along the path that is lowest by ωB97M-V, which needn't be its own lowest. Rates are Eyring's, with no tunnelling or recrossing. The continuum is that of pure water at 25 °C at every temperature, which is a rough stand-in for a hot or concentrated bath, and its own entropy is counted in the energy. Bringing molecules together costs a gas's entropy here, so a barrier from the separate reactants probably grows too fast with temperature, by roughly 15 kJ/mol in 100 K, and these rates give no reliable activation energy."}, "known_errors": "These calculations missed their check against measurements, in every method. On 31 measured rates of molecules in water, ωB97M-V's barriers are 13 kJ/mol (17%) off on average, which is over a hundredfold in rate. It orders 49 of 53 clearly different pairs of molecules' rates rightly, but its differences are about as far off as the measured ones are large. Against 19 etch rates of Si, Ge and their compounds, each taken as one site's barrier, it's 27 kJ/mol (30%) off, and orders only 16 of 21 clear pairs rightly, so it doesn't predict selectivities. Its 22 activation energies are 30 kJ/mol (51%) too low on average. No molecule tested an oxidation, fluoride's attack on Si, or any bond of Si or Ge but Si–O, and nothing tested HfO₂, ZrO₂, a low-k film or any III–V compound but AlN. For bonds of Ge, ωB97M-V rightly makes SiGe slower than Si in TMAH, but with a barrier 40 kJ/mol (46%) too high. That of Ge in H₂O₂ is 57 (83%) too high, which wrongly makes it slower than Si there, though it really etches far faster. Water's own path also runs in such a bath, so a barrier above water's doesn't mean that this etchant slows the step. In our own tests, three new searches in place of the one, with an earlier and less thorough way of following them up, moved 102 barriers by 4 kJ/mol (6%) on average, 13 of them by over 10, and by at most 26. Converging and vibrating the structures again in a triple-zeta basis on every atom moved 21 smaller cases' barriers by 1.2 kJ/mol (1.4%) on average, and by at most 4. The forces leave out the grid's response. Adding it, on a finer grid, moved 34 structures' free energies by 0.3 kJ/mol on average (0.4% of a typical barrier), and by at most 3.", "separate_reactants": {"about": "The zero of every level is the cluster alone at 1 mol/L, and the etchant together with its waters at 1 mol/L, each in the continuum.", "cluster": {"centre": "Ge2", "centre's_charge": 0.05, "centre's_neighbours": [{"atoms": "Ge2–Si3", "group": "SiH₃, which leaves", "length_ang": 2.391, "bond_order": 1.0, "charge": 0.44}, {"atoms": "Ge2–Si1", "group": "SiH₃", "length_ang": 2.391, "bond_order": 1.0, "charge": 0.44, "angle_from_the_leaving_atom": 111}, {"atoms": "Ge2–H7", "group": "H", "length_ang": 1.545, "bond_order": 0.97, "charge": -0.07, "angle_from_the_leaving_atom": 109}, {"atoms": "Ge2–H8", "group": "H", "length_ang": 1.545, "bond_order": 0.97, "charge": -0.07, "angle_from_the_leaving_atom": 109}], "highest_filled_eV": -9.633, "lowest_empty_eV": 1.108}, "etchant_with_its_waters": {"molecules": "HF + 4 H₂O", "highest_filled_eV": -11.544, "imaginary_modes_counted_as_real_per_cm": ["13i"]}}, "mechanism": "direct: no adduct of the new group was found to lie on the path", "lowest_path_found": [{"point": "the reactants' complex", "molecules": "GeSi₂H₈ + HF + 4 H₂O", "free_energy_at_25_C_kJ_per_mol": {"ωB97M-V": 30.1, "PBE0-D3(BJ)": 29.1, "r²SCAN-D4": 29.6, "LC-ωPBE-D3(BJ)": 28.7, "ωB97M-V in C-PCM": 39.5}, "energy_without_thermal_terms_by_ωB97M-V_kJ_per_mol": -22.9, "centre": "Ge2", "centre's_charge": 0.05, "centre's_neighbours": [{"atoms": "Ge2–Si3", "group": "SiH₃, which leaves", "length_ang": 2.391, "bond_order": 1.0, "charge": 0.43}, {"atoms": "Ge2–Si1", "group": "SiH₃", "length_ang": 2.391, "bond_order": 1.0, "charge": 0.44, "angle_from_the_leaving_atom": 112}, {"atoms": "Ge2–H12", "group": "H", "length_ang": 1.546, "bond_order": 0.97, "charge": -0.07, "angle_from_the_leaving_atom": 109}, {"atoms": "Ge2–H13", "group": "H", "length_ang": 1.54, "bond_order": 0.97, "charge": -0.07, "angle_from_the_leaving_atom": 110}]}, {"point": "saddle 1", "what": "Between the two ends of its descents, Si1–F5 forms, Ge2–O7 forms, Ge2–Si3 breaks and H19 moves from F5 to Si3.", "unstable_mode_per_cm": "607i", "that_mode_mostly_changes": ["F5–H19", "Si3–H19"], "free_energy_at_25_C_kJ_per_mol": {"ωB97M-V": 182.9, "PBE0-D3(BJ)": 185.0, "r²SCAN-D4": 177.2, "LC-ωPBE-D3(BJ)": 190.6, "ωB97M-V in C-PCM": 194.6}, "energy_without_thermal_terms_by_ωB97M-V_kJ_per_mol": 140.6, "centre": "Ge2", "centre's_charge": 0.54, "centre's_neighbours": [{"atoms": "Ge2–Si3", "group": "SiH₃, which leaves", "length_ang": 3.211, "bond_order": 0.17, "charge": 0.02}, {"atoms": "Ge2–Si1", "group": "SiH₃", "length_ang": 2.393, "bond_order": 0.97, "charge": 0.44, "angle_from_the_leaving_atom": 85}, {"atoms": "Ge2–O7", "group": "OH₂", "length_ang": 1.993, "bond_order": 0.49, "charge": -0.69, "hydrogen_bonds_accepted": 0, "angle_from_the_leaving_atom": 170}, {"atoms": "Ge2–H12", "group": "H", "length_ang": 1.533, "bond_order": 0.95, "charge": -0.06, "angle_from_the_leaving_atom": 73}, {"atoms": "Ge2–H13", "group": "H", "length_ang": 1.524, "bond_order": 0.96, "charge": -0.06, "angle_from_the_leaving_atom": 90}], "other_changing_bonds": [{"atoms": "Si3–H19", "length_ang": 1.885, "bond_order": 0.48}, {"atoms": "F5–H19", "length_ang": 1.142, "bond_order": 0.39}]}, {"point": "the products' complex", "molecules": "GeSiH₆O + SiH₄ + HF + 3 H₂O", "free_energy_at_25_C_kJ_per_mol": {"ωB97M-V": 30.3, "PBE0-D3(BJ)": 44.3, "r²SCAN-D4": 36.3, "LC-ωPBE-D3(BJ)": 36.1, "ωB97M-V in C-PCM": 38.1}, "energy_without_thermal_terms_by_ωB97M-V_kJ_per_mol": -12.0, "centre": "Ge2", "centre's_charge": 0.65, "centre's_neighbours": [{"atoms": "Ge2–Si3", "group": "SiH₄, which leaves", "length_ang": 4.209, "bond_order": 0, "charge": 0.57}, {"atoms": "Ge2–Si1", "group": "SiH₃", "length_ang": 2.397, "bond_order": 0.97, "charge": 0.41}, {"atoms": "Ge2–O7", "group": "OH", "length_ang": 1.856, "bond_order": 0.68, "charge": -0.79, "hydrogen_bonds_accepted": 1}, {"atoms": "Ge2–H12", "group": "H", "length_ang": 1.54, "bond_order": 0.95, "charge": -0.08}, {"atoms": "Ge2–H13", "group": "H", "length_ang": 1.537, "bond_order": 0.95, "charge": -0.09}]}], "barrier": {"at_25_C_kJ_per_mol": {"ωB97M-V": 182.9, "PBE0-D3(BJ)": 185.0, "r²SCAN-D4": 177.2, "LC-ωPBE-D3(BJ)": 190.6, "ωB97M-V in C-PCM": 194.6}, "range_over_the_methods_kJ_per_mol": 17.4, "that_range_as_percent_of_ωB97M-V's_barrier": 10, "by_ωB97M-V_it_runs": "from the separate reactants to saddle 1", "its_parts_by_ωB97M-V_kJ_per_mol": {"energy_in_a_vacuum": 186.4, "the_continuum": -45.8, "zero_point_energy": -7.4, "thermal_enthalpy": 3.0, "minus_T_times_entropy": 46.7}, "the_same_rise_by_the_structures'_B3LYP-D4_kJ_per_mol": 189.1}, "rates": [{"celsius": 25, "barrier_by_ωB97M-V_kJ_per_mol": 182.9, "log10_of_the_rate_per_second_with_1_mol_per_L_of_etchant": {"ωB97M-V": -19.2, "PBE0-D3(BJ)": -19.6, "r²SCAN-D4": -18.3, "LC-ωPBE-D3(BJ)": -20.6, "ωB97M-V in C-PCM": -21.3}, "log10_of_the_dilute_rate_constant_from_the_separate_reactants_by_ωB97M-V_L_per_mol_s": -19.2}, {"celsius": 80, "barrier_by_ωB97M-V_kJ_per_mol": 192.0, "log10_of_the_rate_per_second_with_1_mol_per_L_of_etchant": {"ωB97M-V": -15.5, "PBE0-D3(BJ)": -15.8, "r²SCAN-D4": -14.7, "LC-ωPBE-D3(BJ)": -16.7, "ωB97M-V in C-PCM": -17.3}}], "net_reaction": {"about": "That bond's reaction with the neutral reagent, between separate molecules in the continuum with no explicit water, each at 1 mol/L but for water, which is pure. Against eight measured equilibria, ωB97M-V's net reactions are 28 kJ/mol (109%) too favourable for the four in which HF replaces a borate's OH, and 6 (47%) off on average for the rest.", "smiles": "O + [SiH3][GeH2][SiH3] >> [OH][GeH2][SiH3] + [SiH4]", "free_energy_at_25_C_kJ_per_mol": {"ωB97M-V": -3.8, "PBE0-D3(BJ)": 12.1, "r²SCAN-D4": 2.0, "LC-ωPBE-D3(BJ)": 5.4, "CCSD(T)": 4.0, "ωB97M-V in C-PCM": -3.7}, "energy_without_thermal_terms_by_ωB97M-V_kJ_per_mol": 14.4}, "starts_in_the_search": 9163, "series": ["Ge–SiH₃, with H or SiH₃ on the centre, in which what changes is the number of SiH₃ groups on the centre", "Ge(SiH₃)–SiH₃, with H or OH on the centre, in which what changes is the number of OH groups on the centre", "Ge(SiH₃)–SiH₃, with H or F on the centre, in which what changes is the number of F groups on the centre", "MH₂ with two M′H₃ groups, one of which leaves, in which what changes is the elements M and M′", "GeH₂(SiH₃)–SiH₃ with each etchant"], "structures_ang": {"the separate cluster": ["Si -1.481 -1.152 -0.720", "Ge -0.502 0.791 0.270", "Si 1.864 0.550 0.514", "H -1.223 -2.344 0.131", "H -2.951 -0.991 -0.875", "H -0.888 -1.396 -2.061", "H -0.806 2.025 -0.609", "H -1.141 1.042 1.655", "H 2.465 1.764 1.126", "H 2.170 -0.618 1.382", "H 2.494 0.328 -0.813"], "the reactants' complex": ["Si -1.096 0.748 -2.826", "Ge -1.560 -0.765 -1.034", "Si 0.047 -2.533 -0.935", "O 2.105 -0.761 1.900", "F -0.905 2.019 2.530", "O -0.447 -0.669 2.901", "O -0.042 2.600 0.362", "O 1.996 0.996 -0.168", "H -1.967 1.950 -2.754", "H 0.323 1.186 -2.779", "H -1.332 0.073 -4.130", "H -2.965 -1.377 -1.240", "H -1.588 0.000 0.303", "H -0.040 -3.265 0.356", "H -0.196 -3.497 -2.041", "H 1.423 -1.993 -1.082", "H 2.316 -1.675 1.656", "H 1.186 -0.796 2.269", "H -0.529 2.282 1.606", "H -0.659 0.283 2.793", "H -1.032 -1.116 2.268", "H 0.310 3.504 0.352", "H 0.731 1.999 0.137", "H 2.051 0.307 0.546", "H 1.869 0.502 -0.992"], "saddle 1": ["Si 0.506 0.261 -1.590", "Ge 0.203 -0.802 0.533", "Si 3.410 -0.740 0.692", "O -2.724 1.223 0.712", "F 2.040 1.847 1.358", "O -2.501 -2.354 -1.730", "O -1.754 -1.176 0.490", "O -0.468 2.773 0.830", "H -0.832 0.632 -2.117", "H 1.359 1.463 -1.485", "H 1.132 -0.726 -2.503", "H 0.682 -2.252 0.676", "H 0.128 -0.032 1.846", "H 3.341 -1.543 -0.579", "H 4.797 -0.156 0.624", "H 3.547 -1.799 1.752", "H -3.208 1.388 1.536", "H -1.904 1.780 0.772", "H 2.389 0.798 1.071", "H -3.405 -2.708 -1.714", "H -2.491 -1.729 -2.473", "H -2.237 -0.286 0.583", "H -2.082 -1.621 -0.355", "H 0.433 2.421 1.018", "H -0.360 3.339 0.051"], "the products' complex": ["Si -0.137 -0.128 -2.143", "Ge -0.561 -1.972 -0.671", "Si 3.528 -1.083 -0.206", "O -3.238 0.464 0.282", "F -0.011 -0.397 2.572", "O 0.658 1.961 1.385", "O -1.376 -1.339 0.871", "O -1.649 2.653 0.077", "H 0.542 -0.644 -3.359", "H -1.425 0.500 -2.525", "H 0.730 0.869 -1.473", "H -1.544 -3.013 -1.238", "H 0.692 -2.658 -0.103", "H 2.578 -0.259 0.580", "H 3.714 -2.397 0.456", "H 4.834 -0.384 -0.297", "H -3.877 0.604 0.998", "H -2.710 1.304 0.232", "H 2.983 -1.290 -1.571", "H 1.331 1.732 0.725", "H 0.467 1.113 1.844", "H -0.614 -0.827 1.816", "H -2.116 -0.691 0.678", "H -0.808 2.433 0.554", "H -1.988 3.448 0.516"]}, "run_times": ["search by a learned potential (OrbMol-v2) plus a model of solvation (25 atoms): 682 s on 32 vCPUs (AMD EPYC).", "convergence of saddles, with the descents to their ends, by B3LYP-D4 in C-PCM water, in PySCF (25 atoms): 921 s on 8 vCPUs (Intel Xeon).", "relaxation of the lowest candidates by B3LYP-D4 in C-PCM water, in PySCF, 2 runs (25 atoms): 458 to 460 s each on 8 vCPUs (Intel Xeon).", "vibrations by B3LYP-D4 in C-PCM water, in PySCF, 3 runs (25 atoms): 537 to 745 s each on 16 vCPUs (AMD EPYC, Intel Xeon).", "search by a learned potential (OrbMol-v2) plus a model of solvation, 2 runs (11 to 14 atoms): 19 to 386 s each on 16 vCPUs (AMD EPYC).", "relaxation of the lowest candidates by B3LYP-D4 in C-PCM water, in PySCF, 5 runs (3 to 14 atoms): 15 to 144 s each on 4 vCPUs (AMD EPYC).", "vibrations by B3LYP-D4 in C-PCM water, in PySCF, 5 runs (3 to 14 atoms): 7 to 233 s each on 4 vCPUs (AMD EPYC).", "search by a learned potential (OrbMol-v2) plus a model of solvation, 3 runs (3 to 9 atoms): 10 to 30 s each on 4 vCPUs (AMD EPYC).", "def2-TZVPD single points in PySCF, in four functionals in SMD water, and in ωB97M-V also in C-PCM and a vacuum, 8 runs (3 to 25 atoms): 18 to 654 s each on 4 vCPUs (AMD EPYC)."]}